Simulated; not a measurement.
{"material": "amorphous Sn₆₈In₂₁Zn₁₁ oxide", "family": "amorphous oxide semiconductors", "design": {"base": "Sn", "second": "Zn", "second_percent": 11, "third": "In", "third_percent": 21, "fourth": null, "fourth_percent": 0}, "nominal_atomic_percent": {"In": 7.54, "O": 64.09, "Sn": 24.42, "Zn": 3.95}, "method": "One cell of this glass, which learned potentials quenched from the melt and DFT then relaxed. One cell's values scatter about the glass's. Springs kept the hot anions from pairing. So fast a quench leaves more disorder than a real glass has, and the composition may really crystallise or unmix. VASP then calculated the cells in r²SCAN+rVV10 at one k-point, without spin. A cell counts as relaxed if no force is over 0.15 eV/Å. A learned potential proposes how the ions follow a strain or a field, and directions in which it slides are pinned. That can leave one cell's modulus a fifth too high. The moduli are Voigt's averages, an upper bound. Neighbours are counted within 1.32 times the cation's usual distance to its three nearest anions, and their means are over the cations. The mean bond length averages each kind of bond's median. The formation energy is from the elements' crystals and molecules, whose runs had their own cutoff and k-meshes, with no correction. The electrons' responses are plain r²SCAN's. ε∞ is from our DFT code, by perturbation theory on a 3×3×3 mesh, with the cells as VASP had relaxed them. The ions' part of κ is VASP's, with Born charges from a finite field at one k-point. The spectrum is VASP's, of independent electrons on a 3×3×3 mesh, with the empty bands raised by HSE06's shift. Tauc's line is fitted where α is 30,000 to 200,000 per cm, and no gap is given where it ends well below the cells' lowest transitions. The index is at 633 nm, from our DFT code's ε∞, with that spectrum's dispersion.", "check_against_measurements": {"summary": "Against measurements on dense films and bulk glasses of oxides and oxynitrides, this method's mean error, and its root-mean-square error in a change, were: density 1% low and 5% (45 cases); Young's modulus 18% low and 21% (29 cases); index 1% high and 3% (34 cases); dielectric constant κ 3% low and 37% (76 cases); Tauc gap 13% low and 23% (31 cases, and 1 with no value). Over amorphous materials of all sorts, they were 1% high and 2% for 50 bond lengths, and 1% high and 13% for 53 coordination numbers. No formation energy or thermal conductivity was compared. Those cases had ε∞ from VASP's finite field at one k-point, so the index and κ with our DFT code's ε∞ haven't been compared with measurements.", "properties": {"density": {"bar": "met", "least_change_taken_as_resolved": "12%"}, "Young's modulus": {"bar": "missed, with an error in a change of 21% (23% among films), against a bar of 11% and 64% for predicting no change", "least_change_taken_as_resolved": "26%"}, "refractive index": {"bar": "missed, with an error in a change of 4.1% among films, against a bar of 3.5% and 19% for predicting no change", "least_change_taken_as_resolved": "7%"}, "dielectric constant κ": {"bar": "missed, with an error in a change of 37% (45% among films), against a bar of 15% and 90% for predicting no change", "least_change_taken_as_resolved": "57%"}, "mean bond length": {"bar": "missed, with an error in a change of 2.7% among films, against a bar of 2% and 22% for predicting no change", "least_change_taken_as_resolved": "4%"}, "mean coordination number": {"bar": "missed, with an error in a change of 13% (15% among films), against a bar of 10% and 69% for predicting no change", "least_change_taken_as_resolved": "17%"}}}, "atoms_in_the_cell": {"In": 8, "O": 66, "Sn": 25, "Zn": 4}, "density_g_per_cm3": 6.643, "youngs_modulus_gpa": 106.091, "mean_coordination": 5.757, "mean_bond_length_angstrom": 2.081, "formation_energy_ev_per_atom": -1.723, "static_dielectric_constant": 17.549, "refractive_index": 2.186, "bulk_modulus_gpa": 96.981, "shear_modulus_gpa": 40.257, "electronic_dielectric_constant": 4.476, "hse06_gap_between_levels_at_gamma_ev": 1.739, "failures": [], "structure_from_the_learned_potential": {"cubic_cell_side_angstrom": 10.947, "positions_angstrom": {"In": [[9.566, 5.618, 0.001], [10.348, 2.521, 0.771], [6.219, 3.624, 10.687], [8.544, 9.157, 1.101], [9.97, 10.558, 7.052], [3.933, 6.378, 3.559], [7.457, 2.184, 5.307], [1.044, 7.948, 1.52]], "O": [[5.81, 9.46, 2.386], [1.591, 9.537, 9.407], [1.97, 3.193, 5.953], [3.201, 7.825, 4.81], [9.341, 6.533, 1.931], [4.567, 0.103, 0.53], [6.793, 7.325, 3.896], [0.723, 6.928, 6.158], [6.048, 1.166, 9.529], [2.901, 4.613, 3.561], [10.389, 3.108, 7.329], [5.318, 5.448, 9.621], [7.126, 7.675, 0.801], [2.89, 5.533, 6.308], [10.744, 0.847, 1.966], [3.675, 0.199, 3.402], [10.152, 8.556, 8.179], [4.82, 8.328, 10.318], [7.564, 3.058, 9.016], [7.687, 6.655, 7.032], [7.488, 10.533, 0.002], [7.854, 4.79, 3.541], [2.695, 2.242, 2.02], [10.266, 5.751, 7.69], [1.996, 10.9, 0.804], [8.242, 0.084, 8.101], [3.105, 7.702, 1.96], [7.756, 4.033, 6.332], [2.591, 6.775, 8.632], [1.136, 9.454, 3.097], [5.208, 5.396, 5.038], [5.37, 9.629, 5.518], [5.125, 2.58, 4.825], [0.663, 0.846, 4.395], [9.129, 6.552, 4.874], [4.702, 10.317, 8.262], [9.262, 0.978, 5.613], [10.786, 4.254, 4.925], [7.971, 9.216, 5.95], [8.659, 9.831, 3.103], [10.089, 3.876, 9.893], [0.422, 6.746, 10.681], [5.779, 2.548, 1.546], [10.499, 9.159, 5.525], [8.654, 2.261, 3.518], [1.374, 2.601, 10.777], [8.132, 5.885, 9.404], [0.751, 0.741, 7.574], [6.52, 0.498, 3.971], [2.938, 1.214, 9.071], [10.485, 9.089, 0.558], [6.974, 8.868, 8.873], [3.47, 0.917, 6.568], [1.682, 4.176, 8.472], [6.169, 1.027, 6.673], [2.793, 5.234, 0.343], [0.088, 4.259, 1.916], [4.429, 3.629, 7.57], [5.266, 6.142, 1.953], [2.182, 9.001, 6.771], [8.363, 2.079, 0.614], [10.272, 1.089, 9.871], [7.684, 4.672, 0.863], [5.253, 7.51, 7.324], [4.205, 3.071, 10.183], [0.745, 6.819, 3.315]], "Sn": [[0.841, 7.729, 9.015], [7.194, 5.739, 5.281], [6.911, 9.353, 4.12], [0.589, 2.483, 8.88], [2.477, 10.605, 7.877], [3.155, 1.497, 0.14], [4.71, 0.587, 5.027], [8.149, 1.193, 9.774], [3.835, 3.889, 5.575], [9.69, 0.544, 3.666], [7.285, 6.176, 2.157], [3.368, 4.818, 9.389], [6.569, 9.941, 7.193], [9.592, 7.488, 6.547], [1.782, 0.414, 2.761], [1.213, 8.315, 4.736], [8.838, 4.339, 8.124], [4.943, 8.034, 1.281], [3.417, 7.389, 6.798], [2.136, 4.132, 1.796], [6.47, 6.914, 8.804], [5.673, 10.127, 10.083], [0.922, 4.885, 6.581], [4.759, 1.741, 8.084], [10.165, 5.457, 3.499]], "Zn": [[7.491, 2.985, 2.219], [0.401, 10.59, 10.705], [5.489, 0.684, 2.167], [0.258, 2.298, 5.578]]}}, "structure_relaxed_by_dft": {"cubic_cell_side_angstrom": 10.916, "positions_angstrom": {"In": [[9.548, 5.603, 0.018], [10.296, 2.508, 0.786], [6.203, 3.61, 10.668], [8.51, 9.113, 1.095], [9.963, 10.548, 7.065], [3.917, 6.36, 3.532], [7.454, 2.182, 5.293], [1.037, 7.927, 1.512]], "O": [[5.817, 9.416, 2.356], [1.577, 9.489, 9.355], [1.961, 3.183, 5.952], [3.203, 7.809, 4.78], [9.304, 6.541, 1.938], [4.55, 0.075, 0.524], [6.755, 7.291, 3.875], [0.707, 6.932, 6.158], [6.014, 1.162, 9.49], [2.889, 4.59, 3.551], [10.344, 3.11, 7.322], [5.311, 5.43, 9.606], [7.1, 7.625, 0.756], [2.873, 5.533, 6.283], [10.71, 0.832, 1.958], [3.67, 0.179, 3.386], [10.105, 8.551, 8.162], [4.825, 8.265, 10.249], [7.531, 3.056, 8.987], [7.671, 6.604, 7.039], [7.456, 10.502, 0.008], [7.833, 4.767, 3.543], [2.678, 2.232, 2.033], [10.25, 5.766, 7.701], [1.992, 10.86, 0.785], [8.21, 0.086, 8.071], [3.096, 7.695, 1.933], [7.737, 4.02, 6.316], [2.601, 6.765, 8.606], [1.133, 9.428, 3.088], [5.184, 5.385, 5.024], [5.353, 9.595, 5.497], [5.116, 2.579, 4.807], [0.678, 0.85, 4.386], [9.093, 6.546, 4.863], [4.677, 10.254, 8.227], [9.238, 0.968, 5.612], [10.75, 4.254, 4.925], [7.945, 9.146, 5.936], [8.642, 9.779, 3.1], [10.055, 3.858, 9.881], [0.418, 6.725, 10.65], [5.736, 2.543, 1.548], [10.469, 9.17, 5.503], [8.663, 2.249, 3.506], [1.369, 2.593, 10.763], [8.111, 5.878, 9.406], [0.767, 0.762, 7.561], [6.522, 0.489, 3.954], [2.948, 1.218, 9.048], [10.452, 9.065, 0.563], [6.98, 8.852, 8.849], [3.466, 0.923, 6.54], [1.674, 4.177, 8.462], [6.16, 1.027, 6.649], [2.774, 5.24, 0.349], [0.071, 4.253, 1.918], [4.42, 3.647, 7.538], [5.246, 6.1, 1.925], [2.203, 9.002, 6.715], [8.317, 2.06, 0.614], [10.233, 1.079, 9.829], [7.679, 4.64, 0.872], [5.267, 7.477, 7.301], [4.185, 3.076, 10.164], [0.749, 6.799, 3.315]], "Sn": [[0.821, 7.673, 8.961], [7.161, 5.72, 5.276], [6.89, 9.31, 4.104], [0.584, 2.489, 8.867], [2.484, 10.58, 7.856], [3.158, 1.494, 0.147], [4.705, 0.588, 5.0], [8.115, 1.188, 9.744], [3.809, 3.887, 5.537], [9.678, 0.514, 3.67], [7.258, 6.142, 2.145], [3.364, 4.823, 9.367], [6.553, 9.911, 7.168], [9.534, 7.505, 6.525], [1.78, 0.406, 2.744], [1.214, 8.306, 4.736], [8.804, 4.351, 8.107], [4.932, 7.998, 1.253], [3.432, 7.381, 6.766], [2.115, 4.117, 1.784], [6.45, 6.913, 8.826], [5.654, 10.093, 10.042], [0.917, 4.882, 6.572], [4.749, 1.763, 8.043], [10.13, 5.453, 3.498]], "Zn": [[7.455, 2.961, 2.238], [0.39, 10.555, 10.659], [5.509, 0.668, 2.142], [0.245, 2.292, 5.574]]}}, "run_times": ["r²SCAN response to a field in our DFT code, 4 runs (103 atoms): 30 to 36 s each on one H100."]}